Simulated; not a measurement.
{"formula": "C4H16ClN8NpO6", "space_group": "C2/c", "property": "electric field gradients and quadrupole couplings", "method": {"name": "r²SCAN+rVV10", "program": "dft", "known_error": "In our tests on 74 crystals, none a known magnet or with a U, 83 quadrupole couplings lay typically 10% from the measured ones, but small ones can be far off, and in four salts with nearly degenerate d orbitals Fe's Mössbauer splittings were mostly 1.6 to 3 times too large."}, "notes": ["The gradients are for atoms at rest. Vzz is the tensor's principal value of largest size. A coupling is the size of eQVzz/h, for the isotope's tabulated quadrupole moment Q (Stone, IAEA, INDC(NDS)-0833, 2021). A site's number counts its element's sites in the structure's order.", "Spin–orbit coupling is left out, which can move the gradients at and beside Np. In our tests it moved some heavy elements' by next to nothing, and Bi's in Bi₂Se₃ by over half.", "The gradients are those of the magnetic state, whose order, uneven filling of the orbitals or slight distortion can give a site a gradient or an asymmetry that the structure's symmetry forbids. Where it makes a site's atoms differ, the largest is given. An NQR line leaves out the hyperfine field of that order, which would split it.", "Our tests had no ²H, and no ¹⁴N in a molecule. Where water or a CH₃, NH₃ or NH₄ group turns, a measured coupling is an average, and can be far smaller.", "The remaining notes are on the crystal's structure and ground state.", "A partly filled 5f shell has several states in r²SCAN, and a calculation can end in one that is up to 0.1 eV per atom above the lowest, with another gap and another ranking of the magnetic orders.", "The ground state's moments on neptunium are the spins alone, without the orbital moments that spin–orbit coupling brings. The real moments on neptunium, and their order, may be quite different, or they may vanish.", "r²SCAN puts the filled 5f levels of neptunium too high and the empty ones too low, so the real gap may be much wider than r²SCAN's.", "With spin–orbit coupling a gap in r²SCAN+rVV10 is usually too narrow, so it needn't be nearer the real one than the gap without.", "r²SCAN+rVV10 can choose the wrong magnetic order, or give one to a crystal that really has none."], "caution": "The crystal's structure or ground state is in some doubt; see the notes after the results.", "values": {"sites": {"Np": {"Vzz_1e21_V_per_m2": null}, "C1": {"Vzz_1e21_V_per_m2": 2.83, "asymmetry": 0.12}, "C2": {"Vzz_1e21_V_per_m2": 2.76, "asymmetry": 0.17}, "O1": {"Vzz_1e21_V_per_m2": 13.0, "asymmetry": 0.68, "isotope": "17O", "quadrupole_coupling_size_MHz": 8.08, "highest_NQR_line_MHz": 2.25}, "O2": {"Vzz_1e21_V_per_m2": 12.7, "asymmetry": 0.77, "isotope": "17O", "quadrupole_coupling_size_MHz": 7.87, "highest_NQR_line_MHz": 2.16}, "O3": {"Vzz_1e21_V_per_m2": 1.43, "asymmetry": 0.36, "isotope": "17O", "quadrupole_coupling_size_MHz": 0.884, "highest_NQR_line_MHz": 0.259}, "N1": {"Vzz_1e21_V_per_m2": -8.45, "asymmetry": 0.22, "isotope": "14N", "quadrupole_coupling_size_MHz": 4.18, "highest_NQR_line_MHz": 3.37}, "N2": {"Vzz_1e21_V_per_m2": -7.78, "asymmetry": 0.31, "isotope": "14N", "quadrupole_coupling_size_MHz": 3.84, "highest_NQR_line_MHz": 3.18}, "N3": {"Vzz_1e21_V_per_m2": -7.79, "asymmetry": 0.32, "isotope": "14N", "quadrupole_coupling_size_MHz": 3.85, "highest_NQR_line_MHz": 3.2}, "N4": {"Vzz_1e21_V_per_m2": -8.67, "asymmetry": 0.22, "isotope": "14N", "quadrupole_coupling_size_MHz": 4.28, "highest_NQR_line_MHz": 3.45}, "H1": {"Vzz_1e21_V_per_m2": 3.51, "asymmetry": 0.19, "isotope": "2H", "quadrupole_coupling_size_MHz": 0.243, "highest_NQR_line_MHz": 0.193}, "H2": {"Vzz_1e21_V_per_m2": 3.39, "asymmetry": 0.17, "isotope": "2H", "quadrupole_coupling_size_MHz": 0.234, "highest_NQR_line_MHz": 0.186}, "H3": {"Vzz_1e21_V_per_m2": 3.65, "asymmetry": 0.17, "isotope": "2H", "quadrupole_coupling_size_MHz": 0.252, "highest_NQR_line_MHz": 0.2}, "H4": {"Vzz_1e21_V_per_m2": 3.39, "asymmetry": 0.19, "isotope": "2H", "quadrupole_coupling_size_MHz": 0.234, "highest_NQR_line_MHz": 0.187}, "H5": {"Vzz_1e21_V_per_m2": 3.74, "asymmetry": 0.17, "isotope": "2H", "quadrupole_coupling_size_MHz": 0.259, "highest_NQR_line_MHz": 0.205}, "H6": {"Vzz_1e21_V_per_m2": 3.34, "asymmetry": 0.19, "isotope": "2H", "quadrupole_coupling_size_MHz": 0.231, "highest_NQR_line_MHz": 0.184}, "H7": {"Vzz_1e21_V_per_m2": 3.49, "asymmetry": 0.19, "isotope": "2H", "quadrupole_coupling_size_MHz": 0.241, "highest_NQR_line_MHz": 0.193}, "H8": {"Vzz_1e21_V_per_m2": 3.31, "asymmetry": 0.19, "isotope": "2H", "quadrupole_coupling_size_MHz": 0.229, "highest_NQR_line_MHz": 0.182}, "Cl": {"Vzz_1e21_V_per_m2": 4.91, "asymmetry": 0.16, "Vzz_axis": "along b", "isotope": "35Cl", "quadrupole_coupling_size_MHz": 9.69, "highest_NQR_line_MHz": 4.87}}}, "structure": {"cell": {"a": 10.144, "b": 12.137, "c": 11.448, "beta": 101.53}, "sites": [["Np", "4e", 0, 0.216, 0.25], ["C", "8f", 0.0762, 0.3397, 0.9964], ["C", "8f", 0.1209, 0.0353, 0.6718], ["O", "8f", 0.0567, 0.0537, 0.1452], ["O", "8f", 0.1096, 0.2744, 0.0837], ["O", "8f", 0.1641, 0.2149, 0.3512], ["N", "8f", 0.0512, 0.3725, 0.5405], ["N", "8f", 0.1337, 0.1068, 0.586], ["N", "8f", 0.1701, 0.3792, 0.9396], ["N", "8f", 0.1772, 0.0597, 0.7851], ["H", "8f", 0.0747, 0.4271, 0.6082], ["H", "8f", 0.0752, 0.0942, 0.5044], ["H", "8f", 0.1205, 0.3521, 0.4922], ["H", "8f", 0.1401, 0.4294, 0.8684], ["H", "8f", 0.1743, 0.0023, 0.848], ["H", "8f", 0.1827, 0.1794, 0.6052], ["H", "8f", 0.2399, 0.1247, 0.8063], ["H", "8f", 0.2575, 0.337, 0.9453], ["Cl", "4e", 0, 0.4513, 0.25]], "relaxed_in": "r²SCAN+rVV10", "starting_structure": "a measured one from the Crystallography Open Database"}, "ground_state": {"method": "r²SCAN+rVV10", "program": "dft", "energy_above_hull_meV_per_atom": 26, "magnetic_order": "ferromagnetic", "kind_of_order_is_decided_in_this_method": false}, "notes_on_the_results": {"notes": ["In 10²¹ V/m², Vzz comes out as +55.3 (asymmetry 0.15) at Np. That isn't given as a value, since the f shell may be partly filled, and this calculation can't be relied on for which of its orbitals are filled.", "By Löwdin's projections, Cl's p orbital along the axis of Vzz holds 1.79 electrons, and the two across it 1.90 each on average. These counts move charge from anions to cations, so they compare only between sites with like neighbours, and to about 0.03 electron. In our tests an imbalance of under 0.2 electron followed the gradient poorly.", "The remaining notes are on the crystal's structure and ground state.", "Its volume ends 5% smaller than in the measured structure from which it began. The calculation leaves out thermal and zero-point expansion.", "The magnetic order is undecided, since the lowest states are too close to rank with confidence.", "The magnetic order is in doubt, since the runs that ranked the orders may have filled the orbitals differently."]}, "run_times": {"this_property": ["r²SCAN+rVV10 single point with electric field gradients (72 atoms, 63 k-points, spin-polarised): 3.1 min on 16 vCPUs (Intel Xeon).", "r²SCAN+rVV10 single point (72 atoms, 63 k-points, spin-polarised): 4.0 min on 16 vCPUs (Intel Xeon).", "Together these used 1.9 vCPU-hours."]}}